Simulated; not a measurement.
{"formula": "HgO", "space_group": "P3_221", "property": "core-level binding energy in X-ray photoemission", "of": {"line": "Hg 4f7/2"}, "method": {"name": "HSE06 without the valence electrons' spin–orbit coupling, with a core electron taken out of one atom in a supercell of 54 atoms, and the valence electrons relaxed (ΔSCF)", "program": "dft", "known_error": "In our tests without moments, this calculation in HSE06 put 15 measured lines of elements past Ti too low by 0.4 to 2.8 eV, so only differences between one element's crystals should be set against measurements."}, "notes": ["The hole leaves the supercell charged. The DFT code adds 0.38 eV for its periodic images, with the electrons' permittivity of 5.3 to 6.5 that it gives in r²SCAN.", "Counted from the valence band's top, an energy tells as much of that top as of the atom's charge, and a spectrum that is counted from the Fermi level would lie higher.", "The energies are the calculation's own, with no measured line to set their scale. In the supercell, the DFT code's search for a lower state of the electrons was off. Satellites, vibrations and surfaces are left out.", "The remaining notes are on the crystal's structure and ground state.", "The gap in r²SCAN+rVV10 is typically 20 to 30% too narrow, by our tests."], "structure": {"cell": {"a": 3.567, "c": 8.733}, "sites": [["Hg", "3a", 0.2426, 0, "2/3"], ["O", "3b", 0.5371, 0, "1/6"]], "relaxed_in": "r²SCAN+rVV10", "starting_structure": "a calculated one from the Materials Project"}, "values": {"binding_energy_from_the_valence_band_top_eV": 97.25, "counted_from": "the valence band's top"}, "ground_state": {"method": "r²SCAN+rVV10", "program": "dft", "energy_above_hull_meV_per_atom": 0, "magnetic_order": "none"}, "notes_on_the_results": {"notes": ["The same calculation in plain r²SCAN gives 98.90 eV. Part of that difference is the core's own, and alike in all of the element's crystals.", "The energies include +0.09 eV, by which a finer search of the k-points moves their zero in the ground state's own functional."]}, "run_times": {"this_property": ["HSE06 single point (6 atoms, 72 k-points): 13 s on 16 vCPUs (AMD EPYC).", "r²SCAN DFPT permittivity and Born charges with their ground state (6 atoms, 243 k-points, 243-point k-mesh for the density and further k-points of its own for the field's response): 13 s on 16 vCPUs (AMD EPYC).", "pydefect, image-charge correction: 2 s on 4 vCPUs (AMD EPYC).", "HSE06 ΔSCF core-level binding energy from a ground state and a spin-polarised core-hole run (54 atoms, 2×2×2 k-mesh): 23 min on 32 vCPUs (AMD EPYC).", "r²SCAN+rVV10 single point (6 atoms, 72 k-points): 4 s on 4 vCPUs (AMD EPYC).", "r²SCAN single point (6 atoms, 72 k-points): 4 s on 4 vCPUs (AMD EPYC).", "r²SCAN ΔSCF core-level binding energy from a ground state and a spin-polarised core-hole run (54 atoms, 2×2×2 k-mesh): 60 s on 16 vCPUs (AMD EPYC).", "Together these used 13 vCPU-hours."]}}